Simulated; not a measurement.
{"formula": "Rb2Ni3S4", "space_group": "Fmmm", "property": "electric field gradients and quadrupole couplings", "method": {"name": "r²SCAN", "program": "our DFT code", "known_error": "In our tests on 74 crystals, 83 quadrupole couplings of various elements lay typically 10% from the measured ones, and within 25% four times in five, though small ones can be far off."}, "notes": ["The gradients are for atoms at rest. Vzz is the tensor's principal value of largest size. A coupling is the size of eQVzz/h, for the isotope's tabulated quadrupole moment Q (Stone, IAEA, INDC(NDS)-0833, 2021). A site's number counts its element's sites in the structure's order."], "caution": "Some of these results are doubtful; see the notes after them.", "values": {"sites": {"Rb": {"Vzz_1e21_V_per_m2": -3.25, "asymmetry": 0.15, "Vzz_axis": "along b", "isotope": "87Rb", "quadrupole_coupling_size_MHz": 10.5, "highest_NQR_line_MHz": 5.26}, "Ni1": {"Vzz_1e21_V_per_m2": -11.0, "asymmetry": 0.52, "isotope": "61Ni", "quadrupole_coupling_size_MHz": 43.0, "highest_NQR_line_MHz": 22.5}, "Ni2": {"Vzz_1e21_V_per_m2": -11.8, "asymmetry": 0.45, "isotope": "61Ni", "quadrupole_coupling_size_MHz": 46.4, "highest_NQR_line_MHz": 24.0}, "S": {"Vzz_1e21_V_per_m2": -2.12, "asymmetry": 0.23, "isotope": "33S", "quadrupole_coupling_size_MHz": 3.56, "highest_NQR_line_MHz": 1.79}}}, "structure": {"cell": {"a": 5.865, "b": 9.934, "c": 13.804}, "sites": [["Rb", "8i", 0, 0, 0.3383], ["Ni", "4a", 0, 0, 0], ["Ni", "8e", 0.25, 0.25, 0], ["S", "16m", 0, 0.1677, 0.1037]], "relaxed_in": "r²SCAN", "starting_structure": "a calculated one from the Materials Project"}, "ground_state": {"method": "r²SCAN", "program": "our DFT code", "energy_above_hull_meV_per_atom": 0, "magnetic_order": "none"}, "notes_on_the_results": {"notes": ["The gradient at Ni1 and Ni2 is less sure than the known error says. In our repeats of gradients over 0.3 × 10²¹ V/m² that passed our other checks, our DFT code's and VASP's sizes differed by over a quarter at 17 of 48 sites of Ni and 12 of 44 of Ir, against 4% of all others.", "The remaining notes are on the crystal's structure and ground state.", "At its size, the gap in r²SCAN is typically 20 to 40% too narrow, by our tests, and can be under half the real one."]}, "run_times": {"this_property": ["Our DFT code, r²SCAN single point with electric field gradients (9 atoms, 192 k-points): 12 s on 4 vCPUs (AMD EPYC)."]}}